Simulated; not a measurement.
{"formula": "Ba2VS4", "space_group": "P2_1/m", "property": "relaxed structure and formation energy", "method": {"name": "r²SCAN+rVV10", "program": "dft", "known_error": "On compounds with a large volume per atom in our tests, it missed measured formation enthalpies by 0.06 eV per atom and volumes by 1.7% on average. Its competing phases and elements may have used any of our builds. Put on one zero, their energies agreed within 0.13 meV per atom in nine of ten, but about one magnetic run in fifty ended in another state."}, "notes": ["The hull is built from a list of measured and predicted phases of these elements, in the same method. Most of those were relaxed by a learned potential and then loosely by DFT, which in a few left the potential's cell as it was.", "In our tests the cohesive energies of 22 transition metals missed by 0.4 eV per atom on average, and a compound carries its elements' errors in proportion.", "A label such as Ba1 counts that element's sites, in the structure's order.", "The formation energy is relative to bcc Ba, bcc V and orthorhombic S₈.", "Our list of phases has no other structure of this formula, so none was compared.", "r²SCAN+rVV10 can choose the wrong magnetic order, or give one to a crystal that really has none."], "caution": "Some of these results are doubtful; see the notes after them.", "structure": {"cell": {"a": 6.695, "b": 6.661, "c": 8.994, "beta": 109.62}, "sites": [["Ba", "2e", 0.194, 0.25, 0.4167], ["Ba", "2e", 0.2929, 0.25, 0.9631], ["V", "2e", 0.704, 0.25, 0.7858], ["S", "2e", 0.858, 0.25, 0.0465], ["S", "2e", 0.9176, 0.25, 0.6438], ["S", "4f", 0.4866, 0.5044, 0.7211]], "relaxed_in": "r²SCAN+rVV10", "before_relaxation": {"source": "a calculated one from the Alexandria database", "space_group": "P2_1/m", "cell": {"a": 6.899, "b": 6.739, "c": 8.99, "beta": 108.78}, "sites": [["Ba", "2e", 0.208, 0.25, 0.4243], ["Ba", "2e", 0.2852, 0.25, 0.9576], ["V", "2e", 0.712, 0.25, 0.7903], ["S", "2e", 0.8646, 0.25, 0.0489], ["S", "2e", 0.9158, 0.25, 0.6416], ["S", "4f", 0.4992, 0.5025, 0.7284]]}}, "values": {"formation_energy_eV_per_atom": -1.906, "energy_above_hull_meV_per_atom": 17, "cohesive_energy_eV_per_atom": 5.0, "band_gap_eV": 0.22, "gap_is_direct": false, "least_direct_gap_eV": 0.27, "density_g_per_cm3": 3.99, "volume_Å3_per_atom": 26.99, "magnetic_order": "ferromagnetic", "kind_of_order_is_decided_in_this_method": false, "net_moment_μB_per_formula_unit": 1.0, "dimensions_of_bonding": 3, "is_polar": false, "nearest_neighbours_Å": {"V–S": 2.18, "Ba–S": 3.12}, "neighbours": {"Ba1": "8 S at 3.18 to 3.42 Å", "Ba2": "9 S at 3.12 to 3.60 Å and 1 V at 3.61 Å", "V": "4 S (2 at 2.18, 1 at 2.21 and 1 at 2.22 Å) [VS₄ tetrahedron, angles 102 to 117°]", "S1": "1 V at 2.22 Å and 5 Ba at 3.24 to 3.60 Å", "S2": "1 V at 2.21 Å and 4 Ba (1 at 3.12, 1 at 3.18 and 2 at 3.42 Å)", "S3": "1 V at 2.18 Å and 4 Ba at 3.18 to 3.34 Å"}, "lowest_mixture_of_other_formulas": [{"formula": "Ba3V2S7", "space_group": "P6_3", "share_of_atoms": 0.571, "formation_energy_eV_per_atom": -1.835, "structure_is_by_analogy": true}, {"formula": "Ba3VS5", "space_group": "Pnma", "share_of_atoms": 0.429, "formation_energy_eV_per_atom": -2.042, "structure_is_by_analogy": true}], "energy_above_that_mixture_meV_per_atom": 17}, "notes_on_the_results": {"notes": ["A learned potential took the relaxation's first steps, and DFT finished it. Its relaxation looked for no distortion of lower symmetry, except any that an order of spins or orbitals brings. A separate calculation of its harmonic phonons, in the same method, gave an imaginary mode. That may mean that the crystal would distort at 0 K, but in a metal or a magnet it can also be only an error of that calculation. These values are for the structure as given.", "Through its 8 S, Ba1 shares faces with 2 Ba, edges with 6 Ba and 3 V, and corners with 7 Ba and 2 V. Through its 9 S, Ba2 shares faces with 4 Ba and 1 V, edges with 4 Ba and 3 V, and corners with 9 Ba. Through its 4 S, V shares a face with 1 Ba, edges with 6 Ba, and corners with 2 Ba.", "The magnetic order is undecided, since an order that lay near or below parallel spins in rougher runs has no final run on this structure.", "A distortion to a lower symmetry strains the crystal by up to 0.3% and shifts atoms by up to 0.02 Å, which is averaged out in the structure that is given.", "The band gap is indirect, from a point near k = (0.31, 0.37, −0.1) to a point near k = (0.1, 0.29, −0.25). At their nearest, the two edges' k-points lie 0.29 Å⁻¹ apart. Both edges of the gap belong to the majority spin. The least direct gap within one spin lies at a point near k = (0.15, 0.35, −0.23). Here k is in the reciprocal axes of the conventional cell.", "Calculated moments can open a gap as narrow as this crystal's in one that is really a metal, as r²SCAN's do in TaSe₂, though a real gap may also be wider."]}, "run_times": {"relaxation_and_ground_state": ["The learned potential PET-OMat, first guess at the structure, which DFT may not use (14 atoms): 8 s on 4 vCPUs (Intel Xeon).", "r²SCAN+rVV10 single point (14 atoms, 24 k-points, spin-polarised): 22 s on 4 vCPUs (AMD EPYC).", "r²SCAN+rVV10 single point, 22 runs: from 9 s (14 atoms, 90 k-points, light settings) to 1.9 min (28 atoms, 120 k-points, spin-polarised) on 16 vCPUs (AMD EPYC), summing to 10 min.", "r²SCAN+rVV10 relaxation, 4 runs (spin-polarised): from 29 s (14 atoms, 60 k-points, 7 steps) to 5.5 min (28 atoms, 120 k-points, 5 steps) on 16 vCPUs (AMD EPYC), summing to 11 min.", "r²SCAN+rVV10 single point with band energies, 4 runs (14 atoms, 96 k-points, spin-polarised): from 29 s (bands at 30 k-points) to 50 s (bands at 192 k-points) on 16 vCPUs (AMD EPYC), summing to 2.7 min.", "Together these used 6.5 vCPU-hours."]}}